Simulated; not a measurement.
{"formula": "TlPO3", "space_group": "P2_1/c", "property": "orbital make-up of the electronic states", "method": {"name": "r²SCAN, with Löwdin's projections of the states", "program": "our DFT code", "known_error": "In our tests on 61 crystals, our DFT code and VASP agreed within 0.05 eV on a centre and 1 point on a share nine times in ten, but another choice of orbitals often changes a share by 10 to 60% of itself, and typically moves a centre by 0.1 eV, or by 0.3 for an early metal's d and 0.7 for a metal's p."}, "notes": ["Our DFT code projects the states on free atoms' orbitals, made orthogonal by Löwdin's method, and our own script averages over energy, so counts and shares are approximate.", "A shell's centre is the mean energy of the middle 80% of its filled states, over all its element's atoms, and its marks are the means around their 10% and 90% points. Its count includes its share of the bonds, so a formally empty shell has one too.", "Energies are from the valence-band top, and states are counted down to −12 eV, or −17 for Tl 6s. A shell may have gaps between its marks, so its centre is a mean and needn't be a level. Weight in a distant band can pull a mark far out, and the centre too.", "The shares of the highest filled and the lowest empty state are means over any states that are degenerate with them. Those within 0.3 eV can differ, since a flatter band nearby can outweigh that state.", "The rest of the states lies in shells that aren't named, such as most elements' outer s, or in no orbital, as between the atoms.", "These states are calculated without spin–orbit coupling, which would split Tl 6p.", "The remaining notes are on the crystal's structure and ground state.", "The gap in r²SCAN is typically 20 to 30% too narrow, by our tests.", "With spin–orbit coupling a gap in r²SCAN is usually too narrow, so it needn't be nearer the real one than the gap without."], "caution": "Some of these results are doubtful; see the notes after them.", "values": {"filled_shells": {"Tl 6s": {"electrons_per_atom": 1.9, "centre_eV": -2.12, "lower_mark_eV": -4.7, "upper_mark_eV": -0.2}, "Tl 6p": {"electrons_per_atom": 0.5, "centre_eV": -3.13, "lower_mark_eV": -5.6, "upper_mark_eV": -0.9}, "P 3p": {"electrons_per_atom": 1.2, "centre_eV": -5.87, "lower_mark_eV": -10.1, "upper_mark_eV": -2.2}, "O 2p": {"electrons_per_atom": 5.0, "centre_eV": -3.06, "lower_mark_eV": -7.2, "upper_mark_eV": -0.8}}, "shares_within_0.3_eV_of_the_valence_band_top_percent": {"O 2p": 60, "Tl 6s": 35, "Tl 6p": 2, "P 3p": 1, "the rest": 2}, "shares_within_0.3_eV_of_the_conduction_band_bottom_percent": {"Tl 6p": 80, "O 2p": 3, "Tl 6s": 2, "the rest": 14}, "shares_of_the_highest_filled_state_percent": {"O 2p": 65, "Tl 6s": 31, "P 3p": 1, "Tl 6p": 1, "the rest": 2}, "shares_of_the_lowest_empty_state_percent": {"Tl 6p": 81, "O 2p": 2, "Tl 6s": 1, "the rest": 16}}, "structure": {"cell": {"a": 6.299, "b": 4.273, "c": 13.092, "beta": 111.49}, "sites": [["Tl", "4e", 0.1861, 0.1615, 0.4103], ["P", "4e", 0.3585, 0.5068, 0.6819], ["O", "4e", 0.1457, 0.139, 0.1852], ["O", "4e", 0.3612, 0.6555, 0.5796], ["O", "4e", 0.4362, 0.7446, 0.282]], "relaxed_in": "r²SCAN", "starting_structure": "a calculated one from the Open Quantum Materials Database"}, "ground_state": {"method": "r²SCAN", "program": "our DFT code", "energy_above_hull_meV_per_atom": 0, "magnetic_order": "none"}, "notes_on_the_results": {"notes": ["What a shell has below the lowest energy that is counted, as in the 2s bands of N, O and F, is left out, so its count can be short. That limit may run through a band here, so the marks and centres of P 3p may depend on it."]}, "run_times": {"this_property": ["Our DFT code, r²SCAN single point with density of states (20 atoms, 72 k-points, 585-point k-mesh for the density of states): 22 s on 16 vCPUs (AMD EPYC)."]}}